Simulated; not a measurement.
{"formula": "Cu2SiS3", "space_group": "Fdd2", "property": "relaxed structure and formation energy", "method": {"name": "r²SCAN", "program": "dft", "known_error": "On compounds other than oxides and halides in our tests, it missed measured formation enthalpies by 0.06 eV per atom and volumes by 1.6% on average. Its competing phases and elements may have used any of our builds. Put on one zero, their energies agreed within 0.13 meV per atom in nine of ten, but about one magnetic run in fifty ended in another state."}, "notes": ["A learned potential took the relaxation's first steps, and DFT finished it. No distortion of lower symmetry was looked for, except any that an order of spins or orbitals brings, so the crystal may be unstable against one.", "The hull is built from a list of measured and predicted phases of these elements, in the same method. Most of those were relaxed by a learned potential and then loosely by DFT, which in a few left the potential's cell as it was.", "In our tests the cohesive energies of 22 transition metals missed by 0.4 eV per atom on average, and a compound carries its elements' errors in proportion.", "A label such as Cu1 counts that element's sites, in the structure's order.", "The formation energy is relative to fcc Cu, diamond Si and orthorhombic S₈.", "The relaxed crystal is itself among the listed phases, one from the Materials Project.", "r²SCAN puts Cu's and Ag's filled d levels too high, so such a compound's gap is typically 0.6 to 1.1 eV too narrow, and can close."], "caution": "Some of these results are doubtful; see the notes after them.", "structure": {"cell": {"a": 7.361, "b": 22.199, "c": 10.246}, "sites": [["Cu", "8a", 0, 0, 0], ["Cu", "8a", 0, 0, 0.4956], ["Cu", "16b", 0.0045, 0.1707, 0.4965], ["Si", "16b", 0.0182, 0.3338, 0.4975], ["S", "16b", 0.0034, 0.2429, 0.8784], ["S", "16b", 0.0082, 0.0852, 0.3734], ["S", "16b", 0.0122, 0.4145, 0.368]], "relaxed_in": "r²SCAN", "before_relaxation": {"source": "a calculated one from the Alexandria database", "space_group": "Fdd2", "cell": {"a": 7.424, "b": 22.361, "c": 10.319}, "sites": [["Cu", "8a", 0, 0, 0], ["Cu", "8a", 0, 0, 0.4936], ["Cu", "16b", 0.0067, 0.1706, 0.4937], ["Si", "16b", 0.0178, 0.3339, 0.4959], ["S", "16b", 0.0039, 0.2428, 0.8768], ["S", "16b", 0.0086, 0.0851, 0.3717], ["S", "16b", 0.0117, 0.4146, 0.3663]]}}, "values": {"formation_energy_eV_per_atom": -0.546, "energy_above_hull_meV_per_atom": 10, "cohesive_energy_eV_per_atom": 4.1, "band_gap_eV": 1.32, "gap_is_direct": true, "least_direct_gap_eV": 1.32, "density_g_per_cm3": 3.99, "volume_Å3_per_atom": 17.44, "magnetic_order": "none", "dimensions_of_bonding": 3, "is_polar": true, "nearest_neighbours_Å": {"Si–S": 2.09, "Cu–S": 2.27}, "neighbours": {"Cu1 and Cu3": "4 S at 2.27 to 2.33 Å [CuS₄ tetrahedron, angles 105 to 114°]", "Cu2": "4 S at 2.27 Å [CuS₄ tetrahedron, angles 106 to 113°]", "Si": "4 S at 2.09 to 2.25 Å [SiS₄ tetrahedron, angles 106 to 115°]", "S1 and S2": "1 Si at 2.09 to 2.10 Å and 3 Cu at 2.27 to 2.29 Å", "S3": "2 Si at 2.23 and 2.25 Å and 2 Cu at 2.33 Å"}, "shortest_distances_of_other_pairs_Å": {"Cu–Si": 3.51, "Cu–Cu": 3.57, "Si–Si": 3.65}, "lowest_mixture_of_other_formulas": [{"formula": "Cu5Si2S7", "space_group": "C2", "share_of_atoms": 0.849, "formation_energy_eV_per_atom": -0.55, "structure_is_by_analogy": true}, {"formula": "SiS2", "space_group": "Ibam", "share_of_atoms": 0.114, "formation_energy_eV_per_atom": -0.759, "structure_is_from": "the Materials Project"}, {"formula": "Cu4Si", "space_group": "P2_13", "share_of_atoms": 0.038, "formation_energy_eV_per_atom": -0.081, "structure_is_from": "our own calculations"}], "energy_above_that_mixture_meV_per_atom": 10}, "measured": ["Measured on Cu2SiS3 (phase not stated): band gap 2.56 eV.", "Measured on Cu2SiS3 (Cc): band gap 2.56 eV (powder).", "Measured on Cu2SiS3 (wurtzite, P63mc): density 3.81 g/cm³ (high-temperature modification).", "Measured on Cu2SiS3 (tetragonal): density 3.63 g/cm³ (300 K, low-temperature allotrope)."], "notes_on_the_results": {"notes": ["Through its 4 S, Cu1 shares corners with 6 Cu (Cu–S–Cu 103 to 108°) and 6 Si. Through its 4 S, Cu2 shares corners with 8 Cu (Cu–S–Cu 104 to 113°) and 4 Si. Through its 4 S, Cu3 shares corners with 7 Cu (Cu–S–Cu 103 to 113°) and 5 Si. Through its 4 S, Si shares corners with 10 Cu and 2 Si (Si–S–Si 109°).", "The Cu₅Si₂S₇ in the mixture lies 8 meV per atom below a measured form, which is in space group Cc (COD 2107232).", "Another structure of this formula, one from the Materials Project in space group Cc, lies 4 meV per atom below the crystal, which counts as a tie, and has nearly the same volume.", "No moments survive from a start with parallel spins.", "The band gap is direct, at Γ."]}, "run_times": {"relaxation_and_ground_state": ["The learned potential PET-MAD, first guess at the structure, which DFT may not use (24 atoms): 21 s on 4 vCPUs (AMD EPYC).", "r²SCAN single point (24 atoms, 24 k-points, spin-polarised): 40 s on 4 vCPUs (AMD EPYC).", "r²SCAN single point (24 atoms, 96 k-points): 14 s on 16 vCPUs (AMD EPYC).", "r²SCAN relaxation (24 atoms, 24 k-points, 4 steps): 12 s on 16 vCPUs (AMD EPYC).", "r²SCAN single point with band energies (24 atoms, 24 k-points, bands at 53 k-points): 24 s on 16 vCPUs (AMD EPYC).", "r²SCAN single point with band energies (24 atoms, 24 k-points, bands at 4 k-points): 19 s on 4 vCPUs (AMD EPYC).", "Together these used 19 vCPU-minutes."]}}